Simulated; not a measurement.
{"formula": "AlSb0.109As0.891", "space_group": "F-43m", "property": "random alloy", "of": {"alloy": "AlSb1-xAsx", "x": 0.891}, "method": {"name": "r²SCAN+rVV10 on a special quasirandom cell of 110 atoms, at 0 K and without the entropy of mixing; the gap is HSE06's without spin–orbit coupling, self-consistent on one k-point, plus what a dense mesh adds in the end members, and with degenerate band edges averaged", "program": "The DFT code, and icet 4.0 for the arrangement", "known_error": "In our tests on 14 alloys of tetrahedral semiconductors, the gap (with spin–orbit coupling, where that was calculated) was on average 0.2 eV narrower than the measured one (mostly at low temperature); outside the nitrides the bowing was on average 0.1 eV off, and usually too small; and six alloys' interaction parameters lay on average 0.03 eV from those fitted to phase diagrams, usually above."}, "notes": ["The distances are means over each shared site's 4 nearest atoms.", "The formation energy is relative to fcc Al, grey As and rhombohedral Sb.", "Our list of phases has no other structure of this formula, so none was compared.", "Coordinates of k are in the reciprocal axes of the conventional cell."], "structure": {"cell": {"a": 5.717}, "sites": [["Al", "4a", 0, 0, 0], [{"Sb": 0.109, "As": 0.891}, "4c", 0.25, 0.25, 0.25]], "relaxed_in": "r²SCAN+rVV10", "starting_structure": "one between the relaxed AlSb and AlAs, both begun in the structure of AlSb, which is a measured one from the Crystallography Open Database"}, "values": {"band_gap_eV": 2.0, "band_gap_with_spin_orbit_eV": 1.89, "gap_type": "indirect", "valence_top_at": "Γ", "conduction_bottom_at": "near k = (0.89, 0, 0)", "least_direct_gap_at_the_points_calculated_eV": 2.68, "bowing_at_this_x_eV": 1.17, "bowing_with_spin_orbit_eV": 1.22, "end_members_gaps_in_this_structure_eV": {"AlSb": 1.76, "AlAs": 2.15}, "mixing_energy_meV_per_atom": 11.7, "interaction_parameter_eV_per_shared_site": 0.241, "formation_energy_eV_per_atom": -0.556, "density_g_per_cm3": 3.8, "volume_Å3_per_atom": 23.36, "volume_above_vegards_law_percent": -0.1, "mean_nearest_neighbour_distances_Å": {"Al–Sb": 2.61, "Al–As": 2.46}}, "ground_state": {"method": "r²SCAN+rVV10", "program": "dft", "energy_above_hull_meV_per_atom": 12}, "notes_on_the_results": {"notes": ["The gap with spin–orbit coupling is HSE06's, less the 0.11 eV that the coupling takes from r²SCAN+rVV10's gap in this cell.", "The structure is the supercell's average, in AlSb's symmetry, and the atoms lie up to 0.20 Å from its sites. A learned potential took the relaxation's first steps, and DFT finished it."]}, "run_times": {"this_property": ["r²SCAN+rVV10 single point, 7 runs (2 atoms): from 2 s (9×9×9 k-mesh) to 8 s (6×6×6 k-mesh, spin-polarised) on 4 vCPUs, summing to 33 s.", "r²SCAN+rVV10 relaxation, 2 runs (2 atoms, 6×6×6 k-mesh, 4 steps): 4 to 6 s each on 4 vCPUs.", "r²SCAN+rVV10 relaxation (110 atoms, 2×2×2 k-mesh, 4 steps): 22 min on 16 vCPUs (AMD EPYC).", "r²SCAN+rVV10 single point with band energies, 8 runs (2 atoms): from 1 s (6×6×6 k-mesh, bands at 52 k-points) to 3 s (55 k-points, bands at 5 k-points) on 4 vCPUs, summing to 15 s.", "r²SCAN+rVV10 single point with band energies (110 atoms, 1 k-point, bands at 8 k-points): 11 min on 16 vCPUs (AMD EPYC).", "r²SCAN+rVV10+SOC single point with band energies, 4 runs (2 atoms): from 6 s (55 k-points, bands at 5 k-points) to 14 s (5×5×5 k-mesh, bands at 9 k-points) on 4 vCPUs, summing to 38 s.", "r²SCAN+rVV10+SOC single point with band energies (110 atoms, 1 k-point, bands at 2 k-points): 11 min on 32 vCPUs (AMD EPYC).", "The learned potential PET-MAD, first guess at the structure, which DFT may not use (2 atoms): 12 s on 4 vCPUs (Intel Xeon).", "The learned potential PET-MAD, relaxations of the shaken end members, with the choice of their supercell (110 atoms): 40 s on 4 vCPUs (Intel Xeon).", "HSE06 single point with band energies, 4 runs (2 atoms, bands at 5 k-points): from 7 s (6×6×6 k-mesh) to 26 s (55 k-points) on 16 vCPUs, summing to 62 s.", "icet and the learned potential PET-MAD, search for a special quasirandom structure, and its relaxation to start DFT from (110 atoms): 32 s on 4 vCPUs (Intel Xeon).", "HSE06 single point with unfolded bands (110 atoms, 1 k-point, bands at 3 k-points): 20 min on 32 vCPUs (AMD EPYC).", "Together these used 26 vCPU-hours.", "Of these, the runs added for a random alloy's supercell used 26 vCPU-hours.", "Its runs, timed or not, include those on its pure end members."]}}